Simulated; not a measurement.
{"series": "The size of Zr on a site of Ta in metals", "what_changes": "the host", "about": "These values are gathered from the members' own records, and the series may have further members that aren't given here. A pair of members is compared in the methods that have both. The methods disagree on it if two put it in opposite orders, each by more than any stated margin, and it's otherwise too close to tell if one is within that margin. Signs are counted likewise. A percentage is null where the mean size is within the margin. Agreement between methods doesn't show that they're right.", "quantities": [{"quantity": "the relaxation volume, in Å³", "methods_and_checks": ["Plane-wave PAW DFT, from supercells' stresses, with each method on its own lattice. On about 4×4×4 k-points the main method (PBEsol, or RPBE in Fe, Co and Ni) missed 63 measured volumes of solutes and vacancies in elemental metals by just over 25% of their mean size on average, with every clear sign right, which narrowly fails a mark that was set beforehand. It was worst in iron and for both vacancies that were checked, whose contractions came out about twice the measured ones. No compound was checked. The series' departures from straight lines depend on the k-mesh, and are unsure."], "members": [{"member": "WC-type TaN", "PBEsol": 2.8, "r²SCAN": 3.2, "RPBE": 3.1}, {"member": "rock-salt TaC", "PBEsol": 2.9, "r²SCAN": 3.2, "RPBE": 3.1}], "agreement": {"margin": 0.7, "all methods": {"on_each_member's_sign": {"agree": 2, "disagree": 0}, "on_each_pair's_order": {"agree": 0, "disagree": 0, "too_close_to_tell": 1}}, "r²SCAN against PBEsol": {"on_each_member's_sign": {"agree": 2, "disagree": 0}, "on_each_pair's_order": {"agree": 0, "disagree": 0, "too_close_to_tell": 1}, "mean_difference": 0.35, "mean_absolute_difference_as_percent_of_the_mean_size": 12.3, "mean_absolute_difference_in_changes_between_members_as_percent_of_their_mean_size": null}, "RPBE against PBEsol": {"on_each_member's_sign": {"agree": 2, "disagree": 0}, "on_each_pair's_order": {"agree": 0, "disagree": 0, "too_close_to_tell": 1}, "mean_difference": 0.25, "mean_absolute_difference_as_percent_of_the_mean_size": 8.8, "mean_absolute_difference_in_changes_between_members_as_percent_of_their_mean_size": null}}}]}